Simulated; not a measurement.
{"material": "amorphous SiO₂/largely crystalline HfO₂ with an oxide layer of 50% Ba and 50% Pa", "family": "dipole layers between amorphous silica and largely crystalline hafnia", "design": {"dopant": "Ba", "codopant": "Pa", "share": 50}, "added_cations_1e14_per_cm2": {"Ba": 3.63, "Pa": 3.63}, "method": "Learned potentials made this structure. NEP89 quenched the two films, and PET-MAD relaxed them, and then, with every mass set to 25 u, melted the middle of the stack at 5000 K, held it at 3200 K for 4.5 ps, cooled it to 1400 K in 9 ps and then to 100 K, and relaxed it. r²SCAN at 500 eV (PAW, Γ point, dipole correction) then relaxed it for up to 12 steps, towards 0.12 eV/Å. Atoms tagged 0 stayed where the potentials put them, and those tagged 2 moved as one body. The undoped stacks' and crystalline oxides' values were calculated beforehand in the DFT code, with the same PAW files. A threshold shift is the vacuum step of a blank, which is the same stack with a layer of HfO₂, less this stack's.", "check_against_measurements": "This method missed its check: for six elements, differences between mean shifts were 0.32 V off, where 0.25 was allowed and predicting no change gives 0.44. That supports a large change's direction, and not its size. The other quantities are unchecked. No measured shift was compared for Ba. No measured shift was compared for Pa.", "limits": "There is no silicon channel, gate metal or fixed charge, and the layer was put at the interface by hand. The potentials have no explicit long-range electrostatics. PET-MAD's energies favour large dipoles more than r²SCAN's do, so it probably exaggerates differences between layers. The slab's free faces can set its gap. The melt's height is fixed by an assumed volume for each oxide, which the added thickness mostly repeats.", "note": "This is one small glass. Its step scatters from glass to glass by 0.6 to 1.2 V, depending on the layer, so only the mean of many is a prediction. A state's shares are as the DFT code divides it among the atoms, and another division would give other shares.", "zero_of_the_shifts": "The blank only adds HfO₂ to HfO₂, which should shift nothing, yet its vacuum step lies 0.26 ± 0.05 V from that of the stack with no layer, for an unknown cause. So the zero of these shifts is unsure by about that much, and those from the blank were mostly more negative than the measured ones.", "threshold_shift_of_all_cells_V": {"mean": -0.665, "standard_error": 0.073, "cells": 128, "mean_from_the_stack_with_no_layer": -0.401}, "r2SCAN": {"vacuum_step_hafnia_less_silica_eV": 0.07, "slab_gap_eV": 2.407, "highest_filled_state_shares": {"O": 0.95, "Si": 0.0, "Hf": 0.05, "Ba": 0.0, "Pa": 0.0}, "lowest_empty_state_shares": {"O": 0.09, "Si": 0.0, "Hf": 0.0, "Ba": 0.0, "Pa": 0.91}, "threshold_shift_V": -1.435, "largest_force_left_eV_per_angstrom": 0.954, "dopants": {"Ba": {"effective_coordination_number": 5.3, "oxygen_bond_angstrom": 2.724, "share_of_its_oxygens_on_Si": 0.58, "share_of_its_oxygens_on_Hf": 0.38}, "Pa": {"effective_coordination_number": 5.2, "oxygen_bond_angstrom": 2.149, "share_of_its_oxygens_on_Si": 0.35, "share_of_its_oxygens_on_Hf": 0.52}}, "Si_O_Si_bridges": 40, "oxygens_on_one_Si": 16, "O_O_bonds": 0}, "structure_from_the_learned_potentials": {"cell_angstrom": [10.5, 10.5, 30.0], "elements": "O O O O O Si Si O Si Si Si Si O O O O O O Si O O O Si O Si Si O Si Si O O O O O O Si O O O O Si O O O O Si Si Si O O O Si Si Si O O O O O O O Si O O O Si O O Si Si O O Hf O O O Hf Hf O O O O Hf O O Hf O O Hf O Hf O O O Hf O O O O O Hf Hf O O O O O O O Hf O O O O O O O Hf Hf Hf Hf O O O O O Hf O O Hf Hf O O Hf Hf O O Hf Hf O Hf Hf O O Ba O Ba O O O O Pa O O Pa Ba O O O Ba O O Pa O O Pa", "tags": "0001110111010010110000111011001110100011000101001010110000100111100011111221121121211121112222111222211222222112111211222111222222121121121112211111111111111111111111", "positions_angstrom": [[0.65, 7.372, 8.753], [7.923, 1.244, 8.981], [8.606, 9.774, 5.968], [1.116, 4.762, 10.612], [6.995, 3.866, 13.022], [8.042, 6.506, 10.047], [7.054, 9.508, 6.411], [7.668, 8.372, 12.746], [8.077, 2.862, 9.385], [6.493, 9.406, 13.17], [3.577, 5.791, 7.343], [7.372, 0.978, 17.069], [9.646, 9.429, 8.276], [1.666, 3.479, 5.416], [8.928, 7.884, 10.31], [0.365, 2.667, 7.514], [7.761, 5.817, 14.886], [3.139, 3.18, 10.421], [6.63, 6.561, 7.146], [2.725, 1.775, 7.038], [2.504, 6.864, 6.744], [7.392, 6.573, 8.591], [6.973, 8.752, 15.89], [1.513, 1.256, 11.456], [2.966, 3.843, 14.412], [6.426, 0.661, 8.719], [5.543, 0.42, 10.05], [10.014, 4.496, 10.889], [10.016, 9.482, 6.708], [9.395, 3.806, 5.644], [9.4, 3.024, 10.384], [7.006, 6.104, 11.225], [5.107, 9.329, 12.19], [0.58, 0.2, 6.525], [4.092, 1.42, 12.023], [1.262, 1.297, 7.528], [8.175, 3.65, 7.957], [7.003, 2.709, 5.717], [9.655, 4.882, 12.398], [3.718, 5.528, 11.245], [0.353, 3.848, 6.368], [1.536, 0.612, 8.956], [5.041, 6.431, 7.435], [3.136, 9.872, 10.702], [3.737, 4.37, 6.598], [1.147, 1.85, 15.636], [5.783, 1.675, 6.027], [3.136, 2.977, 6.032], [2.314, 5.197, 15.041], [4.432, 2.27, 5.299], [8.551, 8.753, 15.552], [7.929, 3.869, 6.37], [2.692, 4.764, 10.23], [1.662, 0.022, 10.417], [6.676, 9.743, 7.984], [6.801, 7.912, 6.241], [5.627, 1.62, 7.661], [6.175, 0.134, 5.585], [2.698, 2.553, 15.45], [0.434, 5.36, 6.984], [0.163, 8.031, 6.291], [10.174, 8.477, 9.472], [0.597, 9.295, 10.587], [5.952, 8.742, 14.603], [0.5, 1.803, 14.215], [0.928, 6.899, 7.197], [2.892, 5.455, 8.775], [7.207, 5.324, 6.259], [4.562, 0.034, 11.261], [2.722, 2.307, 11.773], [6.739, 3.364, 10.192], [0.276, 7.076, 14.136], [1.582, 5.103, 20.603], [1.552, 0.127, 22.688], [10.297, 8.232, 24.698], [5.04, 6.388, 19.003], [5.056, 5.143, 20.606], [3.3, 1.543, 23.171], [6.552, 7.529, 16.869], [10.276, 1.275, 20.955], [6.801, 0.173, 24.642], [6.872, 0.426, 13.235], [10.298, 6.792, 23.174], [6.816, 1.317, 21.013], [8.615, 6.321, 19.047], [10.386, 7.659, 19.29], [5.048, 7.906, 22.884], [8.738, 0.85, 16.236], [1.761, 7.026, 15.882], [1.811, 3.765, 18.989], [5.049, 9.38, 24.273], [8.56, 5.378, 22.688], [3.299, 0.174, 24.644], [8.546, 7.904, 22.886], [3.384, 2.552, 19.565], [3.325, 1.263, 21.12], [6.776, 6.535, 21.008], [6.795, 8.232, 24.701], [5.049, 2.658, 22.881], [6.8, 5.422, 24.643], [5.049, 4.129, 24.271], [3.24, 7.717, 19.268], [10.055, 0.374, 18.597], [10.302, 5.423, 24.648], [3.299, 5.424, 24.646], [3.3, 8.234, 24.698], [8.56, 0.126, 22.688], [1.551, 5.376, 22.689], [10.301, 0.172, 24.646], [1.524, 10.337, 20.529], [10.227, 9.162, 20.738], [8.55, 2.655, 22.886], [3.32, 6.526, 20.998], [6.779, 4.019, 20.784], [3.35, 3.989, 20.99], [1.548, 7.905, 22.887], [10.31, 6.488, 21.03], [9.98, 9.779, 16.862], [3.298, 6.794, 23.173], [6.797, 6.793, 23.174], [1.55, 9.379, 24.273], [4.912, 1.214, 19.092], [10.373, 3.979, 20.666], [4.957, 8.973, 18.93], [5.054, 0.13, 22.688], [10.301, 2.982, 24.695], [8.55, 9.378, 24.273], [6.798, 2.984, 24.697], [1.552, 2.655, 22.884], [1.552, 4.128, 24.273], [8.658, 10.419, 20.351], [3.302, 2.983, 24.697], [0.25, 7.879, 17.021], [5.05, 10.339, 20.565], [6.798, 1.545, 23.172], [1.519, 6.4, 19.089], [1.568, 8.936, 19.04], [8.553, 4.128, 24.272], [6.631, 2.538, 19.325], [6.914, 9.28, 20.631], [8.6, 4.994, 20.573], [10.301, 1.542, 23.171], [5.05, 5.379, 22.687], [1.92, 1.211, 19.029], [2.452, 7.601, 12.489], [6.483, 10.159, 16.636], [5.768, 4.879, 16.336], [2.604, 8.326, 14.754], [1.162, 0.289, 16.246], [8.506, 3.445, 19.016], [4.522, 4.177, 14.033], [6.807, 7.72, 19.064], [2.376, 3.343, 12.933], [7.618, 0.8, 18.693], [8.846, 6.729, 13.593], [3.744, 9.946, 16.444], [4.986, 3.768, 18.96], [3.161, 7.477, 17.227], [3.302, 9.262, 20.782], [8.726, 2.023, 13.604], [8.711, 8.864, 18.603], [0.393, 2.744, 16.785], [0.028, 2.478, 18.862], [6.608, 2.395, 17.06], [9.239, 5.45, 9.852], [5.667, 4.362, 11.837]]}, "structure_after_r2SCAN": {"cell_angstrom": [10.5, 10.5, 30.0], "elements": "O O O O O Si Si O Si Si Si Si O O O O O O Si O O O Si O Si Si O Si Si O O O O O O Si O O O O Si O O O O Si Si Si O O O Si Si Si O O O O O O O Si O O O Si O O Si Si O O Hf O O O Hf Hf O O O O Hf O O Hf O O Hf O Hf O O O Hf O O O O O Hf Hf O O O O O O O Hf O O O O O O O Hf Hf Hf Hf O O O O O Hf O O Hf Hf O O Hf Hf O O Hf Hf O Hf Hf O O Ba O Ba O O O O Pa O O Pa Ba O O O Ba O O Pa O O Pa", "tags": "0001110111010010110000111011001110100011000101001010110000100111100011111221121121211121112222111222211222222112111211222111222222121121121112211111111111111111111111", "positions_angstrom": [[0.65, 7.372, 8.753], [7.923, 1.244, 8.981], [8.606, 9.774, 5.968], [1.227, 4.699, 10.59], [7.167, 3.345, 12.977], [8.143, 6.458, 9.994], [7.054, 9.508, 6.411], [7.842, 8.474, 12.538], [8.093, 2.86, 9.374], [6.548, 9.334, 13.009], [3.577, 5.791, 7.343], [7.744, 0.865, 16.785], [9.646, 9.429, 8.276], [1.666, 3.479, 5.416], [8.977, 7.844, 10.28], [0.365, 2.667, 7.514], [7.326, 5.951, 14.126], [3.145, 3.018, 10.258], [6.63, 6.561, 7.146], [2.725, 1.775, 7.038], [2.504, 6.864, 6.744], [7.392, 6.573, 8.591], [7.224, 8.618, 15.68], [1.546, 1.212, 11.453], [3.171, 3.795, 14.268], [6.426, 0.661, 8.719], [5.554, 0.378, 10.031], [10.11, 4.497, 10.804], [10.016, 9.482, 6.708], [9.395, 3.806, 5.644], [9.457, 3.01, 10.333], [7.196, 6.03, 11.228], [5.126, 9.138, 12.074], [0.58, 0.2, 6.525], [4.111, 1.289, 12.012], [1.262, 1.297, 7.528], [8.175, 3.65, 7.957], [7.003, 2.709, 5.717], [9.713, 4.931, 12.281], [3.923, 5.318, 11.175], [0.353, 3.848, 6.368], [1.536, 0.612, 8.956], [5.041, 6.431, 7.435], [3.164, 9.812, 10.633], [3.737, 4.37, 6.598], [1.345, 1.831, 15.397], [5.783, 1.675, 6.027], [3.136, 2.977, 6.032], [2.52, 5.155, 14.846], [4.432, 2.27, 5.299], [8.79, 8.546, 15.256], [7.929, 3.869, 6.37], [2.808, 4.634, 10.187], [1.701, -0.007, 10.399], [6.676, 9.743, 7.984], [6.801, 7.912, 6.241], [5.627, 1.62, 7.661], [6.175, 0.134, 5.585], [2.922, 2.487, 15.249], [0.434, 5.36, 6.984], [0.163, 8.031, 6.291], [10.194, 8.48, 9.462], [0.603, 9.301, 10.572], [6.119, 8.655, 14.468], [0.668, 1.918, 14.004], [0.928, 6.899, 7.197], [2.892, 5.455, 8.775], [7.207, 5.324, 6.259], [4.604, -0.07, 11.238], [2.812, 2.233, 11.682], [6.784, 3.357, 10.204], [0.39, 7.123, 13.796], [2.041, 4.965, 20.331], [2.019, -0.043, 22.419], [10.764, 8.062, 24.429], [5.497, 6.235, 18.751], [5.496, 4.976, 20.351], [3.767, 1.373, 22.902], [6.924, 7.392, 16.683], [10.73, 1.128, 20.676], [7.268, 0.003, 24.374], [6.737, 0.4, 13.02], [10.765, 6.622, 22.906], [7.287, 1.151, 20.726], [9.078, 6.191, 18.779], [10.833, 7.53, 19.034], [5.515, 7.736, 22.615], [9.052, 0.669, 15.867], [2.144, 6.973, 15.731], [2.258, 3.608, 18.742], [5.516, 9.21, 24.004], [9.027, 5.208, 22.42], [3.766, 0.004, 24.375], [9.013, 7.734, 22.618], [3.823, 2.396, 19.317], [3.786, 1.086, 20.849], [7.251, 6.368, 20.728], [7.262, 8.062, 24.432], [5.516, 2.488, 22.612], [7.268, 5.252, 24.374], [5.516, 3.959, 24.003], [3.71, 7.571, 19.022], [10.513, 0.238, 18.315], [10.769, 5.253, 24.379], [3.766, 5.254, 24.377], [3.767, 8.064, 24.43], [9.027, -0.044, 22.42], [2.018, 5.206, 22.42], [10.768, 0.002, 24.377], [1.999, 10.176, 20.266], [10.685, 9.022, 20.464], [9.016, 2.485, 22.617], [3.766, 6.359, 20.721], [7.215, 3.866, 20.528], [3.803, 3.825, 20.742], [2.015, 7.735, 22.619], [10.775, 6.338, 20.752], [10.31, 9.71, 16.609], [3.765, 6.624, 22.904], [7.264, 6.623, 22.906], [2.017, 9.209, 24.005], [5.357, 1.061, 18.827], [10.823, 3.839, 20.407], [5.414, 8.816, 18.702], [5.521, -0.04, 22.419], [10.768, 2.812, 24.427], [9.017, 9.208, 24.004], [7.264, 2.814, 24.428], [2.019, 2.485, 22.615], [2.019, 3.958, 24.004], [9.096, 10.272, 20.088], [3.768, 2.813, 24.429], [0.608, 7.818, 16.768], [5.502, 10.193, 20.306], [7.265, 1.375, 22.904], [1.966, 6.264, 18.797], [2.042, 8.792, 18.768], [9.02, 3.958, 24.004], [7.077, 2.402, 19.062], [7.366, 9.13, 20.372], [9.04, 4.857, 20.312], [10.768, 1.372, 22.903], [5.517, 5.209, 22.418], [2.36, 1.063, 18.773], [2.559, 7.484, 12.273], [6.826, 10.033, 16.445], [5.952, 4.88, 16.247], [2.85, 8.272, 14.533], [1.433, 0.24, 15.901], [8.941, 3.33, 18.787], [4.75, 4.118, 13.965], [7.267, 7.578, 18.859], [2.621, 3.376, 12.77], [8.1, 0.699, 18.394], [8.966, 6.799, 13.465], [4.043, 9.933, 16.253], [5.413, 3.617, 18.707], [3.619, 7.344, 16.95], [3.755, 9.09, 20.531], [9.049, 1.578, 12.86], [9.127, 8.742, 18.368], [0.657, 2.679, 16.608], [0.445, 2.364, 18.675], [7.003, 2.287, 16.827], [9.351, 5.424, 9.722], [5.934, 4.353, 12.006]]}, "run_times": ["melt and quench of 2 cells with the learned potential PET-MAD, 64 runs (166 atoms): 2,533 to 7,048 s each on 4 vCPUs (AMD EPYC, Intel Xeon).", "r²SCAN relaxation, 128 runs (166 atoms): 292 to 1,799 s each on 16 vCPUs (AMD EPYC, Intel Xeon).", "HSE06 single point, 4 runs (166 atoms): 450 to 884 s each on 16 vCPUs (AMD EPYC, Intel Xeon)."]}